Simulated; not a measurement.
{"title": "The residual resistivity of NiSi (MnP type) with C on sites of Si, 3.1 for each 100 of all its sites, which is 6% of its Si sites", "composition, at.%": {"Ni": 50.0, "Si": 46.9, "C": 3.1}, "the perfect crystal": "NiSi (MnP type), Pnma (62)", "series": ["The residual resistivity of NiSi (MnP type) with C on sites of Si", "The residual resistivity of NiSi (MnP type) with defects, about 3 for each 100 of all the crystal's sites", "The residual resistivity of silicides with C on sites of Si, about 3 for each 100 of all the crystal's sites"], "method": "The Kubo–Greenwood formula, summed by our own script on the levels and velocities of plane-wave PAW DFT in VASP 6.6.1, in r²SCAN, PBEsol and LDA, all on structures that PBEsol relaxed at 520 eV on 2×2×2 k-points. Each method has one self-consistent run on each cell, on 8 other inequivalent k-points, at 400 eV, with a Gaussian smearing of 0.1 eV and the PBE PAW datasets C, Si and Ni. These cells have no spin, since PBEsol, begun with parallel moments, had kept none over 0.15 μB by the end of its relaxation, though its iterations can lose weak ones. A periodic cell conducts perfectly by itself, so each one's conductivity, as a mean over directions, was summed with an added scattering rate η of 0.1 to 0.5 eV (a Lorentzian's half width), and fitted to 1/(ρ + aη) + cη. The result is the cells' mean ρ, and the extrapolation is our own. The atoms are at rest, so it leaves out phonons, as well as grain boundaries, surfaces, spin–orbit coupling and localisation beyond the cell.", "structures found by": "Three supercells of different shapes each had 96 Ni and 96 Si sites. In each, 6 random Si atoms were replaced by C. Each cell was shaken and relaxed on the learned potential PET-MAD, and PBEsol then relaxed its atoms and its cell. The disorder is frozen in, and wasn't annealed. We didn't calculate whether the crystal would hold so much, or would hold it in this form, so a real film may instead have other defects, clusters or a second phase.", "our tests": "We compared about 680 of our results with about 3 defects for each 100 sites, in PBEsol, with the dilute limit by another method and program, which they needn't match exactly. In hosts with ample carriers, about 530 defects with no spin gave a median of 0.99 times that limit, with four fifths between 0.78 and 1.22 times, and all between 0.3 and 2.5. Another 70 weak scatterers, whose limit is under 5 µΩ·cm, gave 0.8 to 2.3 times, and 34 that were run with spin 0.2 to 1.9. In semimetals and other hosts with few carriers, 46 gave 0.1 to 3.3 times. That leaves out the cases that we call unresolved and ten whose guests lay in another place, and no larger amount was compared. The functionals share these errors, so their spread is no bound on them.", "lab check": "This method narrowly passed its lab check on crystals. r²SCAN (or PBEsol, for three with moments) was off by a factor of 1.32 on average, where our limit for passing is 1.35, against the measured residual resistivities of 21 crystals with 2 to 26% of vacancies or solutes. It gave 0.6 to 1.3 times the measured value, but 3.5 times for one nitride whose perfect crystal is unstable. It put in the right order all ten pairs that differ only in amount, and whose measured values differ by over 20%. None had interstitials or exchanged atoms, and none was of NiAl, TiN, Ru, Mo, Rh or Ir.", "results": {"r²SCAN": {"the residual resistivity, in µΩ·cm": 25.5, "the same from each cell alone, µΩ·cm": [28.2, 23.8, 24.5], "the same from η of 0.2 to 0.6 eV, µΩ·cm": 29.9, "the same for the perfect crystal, which should give zero, µΩ·cm": 0.9, "states at the Fermi level, per eV and atom": 0.26, "the perfect crystal's states there": 0.26}, "PBEsol": {"the residual resistivity, in µΩ·cm": 25.3, "the same from each cell alone, µΩ·cm": [26.7, 24.3, 24.9], "the same from η of 0.2 to 0.6 eV, µΩ·cm": 29.9, "the same for the perfect crystal, which should give zero, µΩ·cm": 0.9, "states at the Fermi level, per eV and atom": 0.28, "the perfect crystal's states there": 0.27}, "LDA": {"the residual resistivity, in µΩ·cm": 24.9, "the same from each cell alone, µΩ·cm": [26.3, 23.9, 24.4], "the same from η of 0.2 to 0.6 eV, µΩ·cm": 29.4, "the same for the perfect crystal, which should give zero, µΩ·cm": 0.9, "states at the Fermi level, per eV and atom": 0.28, "the perfect crystal's states there": 0.27}}, "the methods' range, as % of their mean": 2, "the resistivity over the number of defects for each 100 of all the sites, µΩ·cm": {"r²SCAN": 8.2, "PBEsol": 8.1, "LDA": 8.0}, "each element's rough share of the states at the Fermi level within the atoms' spheres, in r²SCAN, %": {"Ni": 80, "Si": 17, "C": 2}, "the relaxed cells, in PBEsol": {"density, g/cm³": 6.12, "the perfect crystal's density, g/cm³": 6.09, "swelling over the perfect crystal with as many sites, % by volume (unsure by 0.5 points or more)": -1.7, "the largest principal strain of any cell against the perfect crystal, at equal volumes, % (unsure by up to 2 points)": 1.0, "rms move of the atoms from their sites, Å": 0.13, "shortest and typical distance from an atom of the first element to the nearest of the second, Å": {"C–C": [3.0, 4.64], "C–Si": [2.22, 2.78], "C–Ni": [1.89, 1.94], "Si–Si": [2.56, 2.62], "Si–Ni": [2.2, 2.27], "Ni–Ni": [2.41, 2.62]}}, "the first cell": {"vectors, Å": [[0.038, 6.51, -11.154], [-10.249, -6.504, -5.538], [-10.276, 6.493, 5.601]], "atoms, Å": [["C", -14.21, 4.06, 0.57], ["C", -8.88, 2.44, -7.73], ["C", -8.74, 2.43, -2.33], ["C", -6.43, 7.35, -8.96], ["C", -16.84, 4.1, -8.81], ["C", -17.2, 7.07, -8.56], ["Si", -14.47, 0.78, -5.1], ["Si", -13.78, 2.43, -2.28], ["Si", -11.23, 2.44, -0.37], ["Si", -11.88, 0.82, -3.18], ["Si", -14.52, 0.84, 0.59], ["Si", -13.79, 8.92, -7.84], ["Si", -11.16, 8.94, -5.96], ["Si", -11.88, 7.33, -8.76], ["Si", -14.43, 4.09, -10.67], ["Si", -13.79, 5.71, -7.89], ["Si", -11.14, 5.66, -5.99], ["Si", -11.85, 4.08, -8.77], ["Si", -14.5, 4.05, -5.13], ["Si", -13.76, 5.66, -2.3], ["Si", -11.18, 5.6, -0.47], ["Si", -11.89, 4.03, -3.13], ["Si", -3.47, -0.83, -2.36], ["Si", -11.16, 12.19, -5.98], ["Si", -11.9, 4.03, 2.44], ["Si", -14.48, 7.31, -5.14], ["Si", -3.47, 2.45, -7.91], ["Si", -11.18, 8.94, -0.46], ["Si", -11.9, 7.31, -3.21], ["Si", -9.24, -2.52, -5.05], ["Si", -8.58, -0.75, -2.3], ["Si", -6.12, 5.79, -11.63], ["Si", -6.82, -2.51, -3.27], ["Si", -9.28, 0.84, -10.64], ["Si", -6.0, 2.43, -5.97], ["Si", -6.78, 0.86, -8.82], ["Si", -9.33, 0.81, -5.08], ["Si", -5.98, 2.41, -0.44], ["Si", -6.67, 0.73, -3.29], ["Si", -9.37, 0.85, 0.45], ["Si", -8.54, 8.93, -7.84], ["Si", -6.07, 8.99, -6.03], ["Si", -9.17, 4.16, -10.61], ["Si", -8.55, 5.68, -7.78], ["Si", -6.15, 5.64, -6.07], ["Si", -6.79, 4.11, -8.88], ["Si", -9.3, 4.04, -5.07], ["Si", -8.58, 5.61, -2.26], ["Si", -6.11, 5.62, -0.49], ["Si", -6.76, 4.03, -3.25], ["Si", -9.26, 3.95, 0.5], ["Si", -8.63, 5.67, 3.21], ["Si", -16.23, 5.7, -11.53], ["Si", -6.8, 4.01, 2.33], ["Si", -9.28, 7.37, -5.0], ["Si", -8.61, 8.97, -2.28], ["Si", -16.32, 2.42, -6.01], ["Si", -6.81, 7.36, -3.26], ["Si", -9.35, 7.28, 0.46], ["Si", -18.87, 2.39, -2.28], ["Si", -16.33, 2.41, -0.42], ["Si", -17.03, 0.78, -3.2], ["Si", -9.32, 10.62, -5.08], ["Si", -18.8, 5.69, -7.87], ["Si", -16.3, 5.68, -5.99], ["Si", -4.2, 0.75, -5.11], ["Si", -3.46, 2.44, -2.36], ["Si", -11.13, -4.07, -5.99], ["Si", -1.62, 0.77, -3.3], ["Si", -4.17, 0.81, 0.4], ["Si", -13.72, 2.45, -13.44], ["Si", -11.1, 2.47, -11.49], ["Si", -11.88, 0.83, -14.3], ["Si", -4.22, 4.13, -10.67], ["Si", -3.51, 5.72, -7.88], ["Si", -11.15, -0.78, -11.55], ["Si", -1.64, 4.09, -8.8], ["Si", -4.21, 4.09, -5.13], ["Si", -13.73, -0.81, -7.88], ["Si", -11.14, -0.79, -6.01], ["Si", -11.87, -2.43, -8.79], ["Si", -14.44, -2.46, -5.09], ["Si", -13.74, -0.82, -2.32], ["Si", -11.1, 5.72, -11.57], ["Si", -11.86, -2.45, -3.19], ["Si", -14.5, 0.86, -10.68], ["Si", -13.75, 2.46, -7.89], ["Si", -11.19, 2.46, -5.89], ["Si", -11.86, 0.86, -8.78], ["Si", -9.3, -5.74, -5.1], ["Si", -8.53, 2.4, -13.46], ["Si", -6.02, 2.46, -11.64], ["Si", -9.31, -2.43, -10.67], ["Si", -8.58, -0.76, -7.85], ["Si", -6.12, -0.75, -6.09], ["Si", -17.03, 4.06, -3.2], ["Ni", -15.34, 0.79, -1.71], ["Ni", -12.89, 2.45, -4.46], ["Ni", -10.14, 2.43, -3.69], ["Ni", -12.81, 0.79, -0.98], ["Ni", -15.56, 7.32, -7.47], ["Ni", -12.92, 2.49, 1.1], ["Ni", -10.3, 2.43, 1.83], ["Ni", -12.76, 7.29, -6.58], ["Ni", -15.5, 4.06, -7.38], ["Ni", -12.82, 5.71, -10.06], ["Ni", -10.22, 5.73, -9.35], ["Ni", -12.78, 4.08, -6.58], ["Ni", -15.39, 4.06, -1.69], ["Ni", -12.85, 5.65, -4.49], ["Ni", -10.29, 5.67, -3.79], ["Ni", -12.96, 4.04, -0.89], ["Ni", -5.07, 4.13, -12.87], ["Ni", -12.9, 5.57, 1.05], ["Ni", -10.3, 5.61, 1.73], ["Ni", -12.78, 10.57, -6.56], ["Ni", -5.08, 0.83, -7.33], ["Ni", -12.89, 8.94, -4.5], ["Ni", -10.29, 8.97, -3.77], ["Ni", -12.77, 7.29, -1.02], ["Ni", -10.13, 4.06, -12.83], ["Ni", -7.73, -0.81, -4.54], ["Ni", -5.07, -1.1, -4.0], ["Ni", -7.6, 4.09, -12.22], ["Ni", -10.17, 0.93, -7.28], ["Ni", -7.67, 2.46, -10.15], ["Ni", -5.17, 2.46, -9.43], ["Ni", -7.75, 1.1, -6.73], ["Ni", -10.16, 0.91, -1.72], ["Ni", -7.73, 2.39, -4.45], ["Ni", -5.16, 2.43, -3.83], ["Ni", -7.73, 1.1, -1.2], ["Ni", -10.16, 7.32, -7.24], ["Ni", -7.62, 2.16, 1.2], ["Ni", -5.2, 2.36, 1.76], ["Ni", -7.66, 7.35, -6.49], ["Ni", -10.15, 3.98, -7.27], ["Ni", -7.6, 6.06, -9.91], ["Ni", -5.2, 5.81, -9.4], ["Ni", -7.74, 3.75, -6.74], ["Ni", -10.13, 3.93, -1.72], ["Ni", -7.74, 5.66, -4.48], ["Ni", -5.19, 5.72, -3.86], ["Ni", -7.72, 3.74, -1.16], ["Ni", -10.17, 10.56, -7.26], ["Ni", -7.75, 5.65, 1.03], ["Ni", -15.44, -0.85, -3.82], ["Ni", -7.62, 10.65, -6.59], ["Ni", -10.21, 7.28, -1.72], ["Ni", -7.62, 9.25, -4.36], ["Ni", -15.47, 2.52, -9.37], ["Ni", -7.66, 7.3, -1.04], ["Ni", -10.23, 7.27, 3.84], ["Ni", -17.99, 2.42, -4.48], ["Ni", -15.44, 2.42, -3.82], ["Ni", -17.89, 0.73, -0.99], ["Ni", -10.2, 10.6, -1.71], ["Ni", -17.85, 5.65, -9.91], ["Ni", -15.5, 5.62, -9.34], ["Ni", -17.91, 4.08, -6.56], ["Ni", -5.05, 0.78, -1.77], ["Ni", -2.6, 2.43, -4.55], ["Ni", -10.28, -4.07, -9.39], ["Ni", -2.48, 0.81, -1.08], ["Ni", -5.27, 7.33, -7.41], ["Ni", -12.84, -4.07, -4.49], ["Ni", -10.27, -4.11, -3.79], ["Ni", -12.77, 0.85, -12.13], ["Ni", -5.11, 4.06, -7.33], ["Ni", -2.59, 5.72, -10.09], ["Ni", -10.27, -0.78, -14.91], ["Ni", -2.51, 4.09, -6.62], ["Ni", -5.08, 4.06, -1.76], ["Ni", -12.86, -0.78, -10.07], ["Ni", -10.28, -0.79, -9.36], ["Ni", -12.74, -2.44, -6.59], ["Ni", -15.3, 4.08, -12.87], ["Ni", -12.84, -0.82, -4.5], ["Ni", -10.28, -0.83, -3.8], ["Ni", -12.71, 4.09, -12.15], ["Ni", -15.35, 0.79, -7.29], ["Ni", -12.84, 2.46, -10.07], ["Ni", -10.07, 2.49, -9.26], ["Ni", -12.76, 0.83, -6.58], ["Ni", -10.16, 0.84, -12.82], ["Ni", -7.53, -4.48, -4.31], ["Ni", -15.28, 2.8, 1.6], ["Ni", -7.61, 0.78, -12.19], ["Ni", -10.17, -2.44, -7.28], ["Ni", -7.71, -0.81, -10.07], ["Ni", -15.43, 5.7, -3.82], ["Ni", -7.62, -2.45, -6.6]]}, "run_times": ["relaxations with the learned potential PET-MAD, and not DFT, 4 runs (192 atoms): 35 to 1,644 s each on 4 vCPUs (AMD EPYC).", "PBEsol test for moments, in VASP, 4 runs (192 atoms): 892 to 2,088 s each on 32 vCPUs (AMD EPYC).", "PBEsol relaxation, in VASP, 4 runs (192 atoms): 2,234 to 3,182 s each on 32 vCPUs (AMD EPYC, Intel Xeon).", "r²SCAN single point with optical matrix elements, in VASP, 6 runs (192 atoms): 1,373 to 3,975 s each on 32 vCPUs (AMD EPYC, Intel Xeon).", "PBEsol single point with optical matrix elements, in VASP, 6 runs (192 atoms): 1,057 to 1,729 s each on 32 vCPUs (AMD EPYC, Intel Xeon).", "LDA single point with optical matrix elements, in VASP, 6 runs (192 atoms): 922 to 2,176 s each on 32 vCPUs (AMD EPYC, Intel Xeon)."]}